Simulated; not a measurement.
{"series": "Core levels of the products of the adsorption of compounds of Ta on amorphous Al₂O₃ with 7.2 OH per nm²", "what_changes": "the ligands", "about": "These values are gathered from the members' own records, and the series may have further members that aren't given here. A pair of members is compared in the methods that have both. The methods disagree on it if two put it in opposite orders, each by more than any stated margin, and it's otherwise too close to tell if one is within that margin. Signs are counted likewise. A percentage is null where the mean size is within the margin. Agreement between methods doesn't show that they're right.", "quantities": [{"quantity": "Ta 4f7/2 binding energy from the clean face's vacuum level, in eV", "methods_and_checks": ["Plane-wave PAW DFT in VASP 6.6.1, as the difference of total energies with and without a core hole, corrected on a surface for the hole's periodic images. Each functional takes the same structure, which r²SCAN+rVV10 in our DFT code relaxed, mostly from a learned potential's proposal. Each element's binding energies are tied to one measured line, so the functionals' agreement on their size shows little, and it's their changes between members that test them. The runs have a frozen core, and on our test molecules r²SCAN's 2p shifts of Al, Si, P and S were on average 6 to 7% larger than all-electron PySCF's, by up to 0.6 eV, and some metals' were off by as large a share or more. A small shift whose initial- and final-state parts nearly cancel can be off by a larger one. A member with unlike atoms of an element gives the sort that its note names. Unless the quantity names an element, that atom can be of another element from one member to the next, as the one that binds comes first. Outside metals each face has its own zero, its vacuum level, so a change of binding energy between faces includes that of their potentials, and spectra wouldn't show it as it stands. Members can differ in their site and coverage, and their own records have the known errors."], "members": [{"member": "Ta(NMe2)5", "note": "4f7/2 of Ta in C10H31N5Ta, bonded to 5 N, and to O of the surface; its sort is unchecked against measurements", "r²SCAN": 29.85, "HSE06": 29.84, "PBEsol": 29.28}, {"member": "Ta(NtBu)(NEt2)3", "note": "4f7/2 of Ta in C16H41N4Ta, bonded to 4 N, and to O of the surface; its sort is unchecked against measurements", "r²SCAN": 29.59, "HSE06": 29.51, "PBEsol": 29.14}], "agreement": {"margin": 0.1, "all methods": {"on_each_member's_sign": {"agree": 2, "disagree": 0}, "on_each_pair's_order": {"agree": 1, "disagree": 0}}, "HSE06 against r²SCAN": {"on_each_member's_sign": {"agree": 2, "disagree": 0}, "on_each_pair's_order": {"agree": 1, "disagree": 0}, "mean_difference": -0.045, "mean_absolute_difference_as_percent_of_the_mean_size": 0.2, "mean_absolute_difference_in_changes_between_members_as_percent_of_their_mean_size": 26.9}, "PBEsol against r²SCAN": {"on_each_member's_sign": {"agree": 2, "disagree": 0}, "on_each_pair's_order": {"agree": 1, "disagree": 0}, "mean_difference": -0.51, "mean_absolute_difference_as_percent_of_the_mean_size": 1.7, "mean_absolute_difference_in_changes_between_members_as_percent_of_their_mean_size": 46.2}}}, {"quantity": "shift of the named atom's line from the free molecule's, in eV", "methods_and_checks": ["Plane-wave PAW DFT in VASP 6.6.1, as the difference of total energies with and without a core hole, corrected on a surface for the hole's periodic images. Each functional takes the same structure, which r²SCAN+rVV10 in our DFT code relaxed, mostly from a learned potential's proposal. Each element's binding energies are tied to one measured line, so the functionals' agreement on their size shows little, and it's their changes between members that test them. The runs have a frozen core, and on our test molecules r²SCAN's 2p shifts of Al, Si, P and S were on average 6 to 7% larger than all-electron PySCF's, by up to 0.6 eV, and some metals' were off by as large a share or more. A small shift whose initial- and final-state parts nearly cancel can be off by a larger one. A member with unlike atoms of an element gives the sort that its note names. Unless the quantity names an element, that atom can be of another element from one member to the next, as the one that binds comes first. Outside metals each face has its own zero, its vacuum level, so a change of binding energy between faces includes that of their potentials, and spectra wouldn't show it as it stands. Members can differ in their site and coverage, and their own records have the known errors."], "members": [{"member": "Ta(NMe2)5", "note": "4f7/2 of Ta in C10H31N5Ta, bonded to 5 N, and to O of the surface; counted from free Ta(NMe2)5's Ta bonded to 5 N; its sort is unchecked against measurements", "r²SCAN": 0.47, "HSE06": 0.5, "PBEsol": 0.38}, {"member": "Ta(NtBu)(NEt2)3", "note": "4f7/2 of Ta in C16H41N4Ta, bonded to 4 N, and to O of the surface; counted from free Ta(NtBu)(NEt2)3's Ta bonded to 4 N; its sort is unchecked against measurements", "r²SCAN": 0.76, "HSE06": 0.79, "PBEsol": 0.69}], "agreement": {"margin": 0.1, "all methods": {"on_each_member's_sign": {"agree": 2, "disagree": 0}, "on_each_pair's_order": {"agree": 1, "disagree": 0}}, "HSE06 against r²SCAN": {"on_each_member's_sign": {"agree": 2, "disagree": 0}, "on_each_pair's_order": {"agree": 1, "disagree": 0}, "mean_difference": 0.03, "mean_absolute_difference_as_percent_of_the_mean_size": 4.9, "mean_absolute_difference_in_changes_between_members_as_percent_of_their_mean_size": 0.0}, "PBEsol against r²SCAN": {"on_each_member's_sign": {"agree": 2, "disagree": 0}, "on_each_pair's_order": {"agree": 1, "disagree": 0}, "mean_difference": -0.08, "mean_absolute_difference_as_percent_of_the_mean_size": 13.0, "mean_absolute_difference_in_changes_between_members_as_percent_of_their_mean_size": 6.9}}}, {"quantity": "N 1s binding energy from the clean face's vacuum level, in eV", "methods_and_checks": ["Plane-wave PAW DFT in VASP 6.6.1, as the difference of total energies with and without a core hole, corrected on a surface for the hole's periodic images. Each functional takes the same structure, which r²SCAN+rVV10 in our DFT code relaxed, mostly from a learned potential's proposal. Each element's binding energies are tied to one measured line, so the functionals' agreement on their size shows little, and it's their changes between members that test them. The runs have a frozen core, and on our test molecules r²SCAN's 2p shifts of Al, Si, P and S were on average 6 to 7% larger than all-electron PySCF's, by up to 0.6 eV, and some metals' were off by as large a share or more. A small shift whose initial- and final-state parts nearly cancel can be off by a larger one. A member with unlike atoms of an element gives the sort that its note names. Unless the quantity names an element, that atom can be of another element from one member to the next, as the one that binds comes first. Outside metals each face has its own zero, its vacuum level, so a change of binding energy between faces includes that of their potentials, and spectra wouldn't show it as it stands. Members can differ in their site and coverage, and their own records have the known errors."], "members": [{"member": "Ta(NMe2)5", "note": "1s of N in C10H31N5Ta, bonded to H, 2 C and Ta; its sort is unchecked against measurements", "r²SCAN": 404.52, "HSE06": 404.61, "PBEsol": 404.55}, {"member": "Ta(NtBu)(NEt2)3", "note": "1s of N in C16H41N4Ta, bonded to H, 2 C and Ta; the mean of 1 at 404.21 and 1 at 404.92 in r²SCAN; its sort is unchecked against measurements", "r²SCAN": 404.57, "HSE06": 404.67, "PBEsol": 404.62}], "agreement": {"margin": 0.1, "all methods": {"on_each_member's_sign": {"agree": 2, "disagree": 0}, "on_each_pair's_order": {"agree": 0, "disagree": 0, "too_close_to_tell": 1}}, "HSE06 against r²SCAN": {"on_each_member's_sign": {"agree": 2, "disagree": 0}, "on_each_pair's_order": {"agree": 0, "disagree": 0, "too_close_to_tell": 1}, "mean_difference": 0.095, "mean_absolute_difference_as_percent_of_the_mean_size": 0.0, "mean_absolute_difference_in_changes_between_members_as_percent_of_their_mean_size": null}, "PBEsol against r²SCAN": {"on_each_member's_sign": {"agree": 2, "disagree": 0}, "on_each_pair's_order": {"agree": 0, "disagree": 0, "too_close_to_tell": 1}, "mean_difference": 0.04, "mean_absolute_difference_as_percent_of_the_mean_size": 0.0, "mean_absolute_difference_in_changes_between_members_as_percent_of_their_mean_size": null}}}, {"quantity": "C 1s binding energy from the clean face's vacuum level, in eV", "methods_and_checks": ["Plane-wave PAW DFT in VASP 6.6.1, as the difference of total energies with and without a core hole, corrected on a surface for the hole's periodic images. Each functional takes the same structure, which r²SCAN+rVV10 in our DFT code relaxed, mostly from a learned potential's proposal. Each element's binding energies are tied to one measured line, so the functionals' agreement on their size shows little, and it's their changes between members that test them. The runs have a frozen core, and on our test molecules r²SCAN's 2p shifts of Al, Si, P and S were on average 6 to 7% larger than all-electron PySCF's, by up to 0.6 eV, and some metals' were off by as large a share or more. A small shift whose initial- and final-state parts nearly cancel can be off by a larger one. A member with unlike atoms of an element gives the sort that its note names. Unless the quantity names an element, that atom can be of another element from one member to the next, as the one that binds comes first. Outside metals each face has its own zero, its vacuum level, so a change of binding energy between faces includes that of their potentials, and spectra wouldn't show it as it stands. Members can differ in their site and coverage, and their own records have the known errors."], "members": [{"member": "Ta(NMe2)5", "note": "1s of C in C10H31N5Ta, bonded to 3 H and N; its sort is unchecked against measurements", "r²SCAN": 290.64, "HSE06": 290.67, "PBEsol": 290.59}, {"member": "Ta(NtBu)(NEt2)3", "note": "1s of C in C16H41N4Ta, bonded to 2 H, N and C; its sort is unchecked against measurements", "r²SCAN": 290.82, "HSE06": 290.88, "PBEsol": 290.76}], "agreement": {"margin": 0.1, "all methods": {"on_each_member's_sign": {"agree": 2, "disagree": 0}, "on_each_pair's_order": {"agree": 1, "disagree": 0}}, "HSE06 against r²SCAN": {"on_each_member's_sign": {"agree": 2, "disagree": 0}, "on_each_pair's_order": {"agree": 1, "disagree": 0}, "mean_difference": 0.045, "mean_absolute_difference_as_percent_of_the_mean_size": 0.0, "mean_absolute_difference_in_changes_between_members_as_percent_of_their_mean_size": 16.7}, "PBEsol against r²SCAN": {"on_each_member's_sign": {"agree": 2, "disagree": 0}, "on_each_pair's_order": {"agree": 1, "disagree": 0}, "mean_difference": -0.055, "mean_absolute_difference_as_percent_of_the_mean_size": 0.0, "mean_absolute_difference_in_changes_between_members_as_percent_of_their_mean_size": 5.6}}}, {"quantity": "shift from the substrate's own line, of a surface atom that the species has changed, in eV", "methods_and_checks": ["Plane-wave PAW DFT in VASP 6.6.1, as the difference of total energies with and without a core hole, corrected on a surface for the hole's periodic images. Each functional takes the same structure, which r²SCAN+rVV10 in our DFT code relaxed, mostly from a learned potential's proposal. Each element's binding energies are tied to one measured line, so the functionals' agreement on their size shows little, and it's their changes between members that test them. The runs have a frozen core, and on our test molecules r²SCAN's 2p shifts of Al, Si, P and S were on average 6 to 7% larger than all-electron PySCF's, by up to 0.6 eV, and some metals' were off by as large a share or more. A small shift whose initial- and final-state parts nearly cancel can be off by a larger one. A member with unlike atoms of an element gives the sort that its note names. Unless the quantity names an element, that atom can be of another element from one member to the next, as the one that binds comes first. Outside metals each face has its own zero, its vacuum level, so a change of binding energy between faces includes that of their potentials, and spectra wouldn't show it as it stands. Members can differ in their site and coverage, and their own records have the known errors."], "members": [{"member": "Ta(NMe2)5", "note": "1s of surface O bonded to H and Al, and to Ta of the species; its sort is unchecked against measurements", "r²SCAN": 0.78, "HSE06": 0.81, "PBEsol": 0.73}, {"member": "Ta(NtBu)(NEt2)3", "note": "1s of surface O bonded to Al, and to Ta of the species; its sort is unchecked against measurements", "r²SCAN": -1.15, "HSE06": -1.15, "PBEsol": -1.06}], "agreement": {"margin": 0.1, "all methods": {"on_each_member's_sign": {"agree": 2, "disagree": 0}, "on_each_pair's_order": {"agree": 1, "disagree": 0}}, "HSE06 against r²SCAN": {"on_each_member's_sign": {"agree": 2, "disagree": 0}, "on_each_pair's_order": {"agree": 1, "disagree": 0}, "mean_difference": 0.015, "mean_absolute_difference_as_percent_of_the_mean_size": 1.6, "mean_absolute_difference_in_changes_between_members_as_percent_of_their_mean_size": 1.6}, "PBEsol against r²SCAN": {"on_each_member's_sign": {"agree": 2, "disagree": 0}, "on_each_pair's_order": {"agree": 1, "disagree": 0}, "mean_difference": 0.02, "mean_absolute_difference_as_percent_of_the_mean_size": 7.3, "mean_absolute_difference_in_changes_between_members_as_percent_of_their_mean_size": 7.3}}}]}